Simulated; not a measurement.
{"formula": "La3Pt2Ga4", "space_group": "C2/m", "property": "electric field gradients and quadrupole couplings", "method": {"name": "r²SCAN", "program": "dft", "known_error": "These runs use's own PAW data, which differ from the ground state's."}, "notes": ["The gradients are for atoms at rest. Vzz is the tensor's principal value of largest size. A coupling is the size of eQVzz/h, for the isotope's tabulated quadrupole moment Q (Stone, IAEA, INDC(NDS)-0833, 2021). A site's number counts its element's sites in the structure's order.", "Spin–orbit coupling is left out, which can move the gradients at and beside Pt. In our tests it moved some heavy elements' by next to nothing, and Bi's in Bi₂Se₃ by over half.", "We haven't compared a gradient at Pt with measurement, so the known error doesn't cover it."], "caution": "Some of these results are doubtful; see the notes after them.", "values": {"sites": {"La1": {"Vzz_1e21_V_per_m2": 7.47, "asymmetry": 0.19, "isotope": "139La", "quadrupole_coupling_size_MHz": 37.2, "highest_NQR_line_MHz": 7.94}, "La2": {"Vzz_1e21_V_per_m2": 9.83, "asymmetry": 0.31, "isotope": "139La", "quadrupole_coupling_size_MHz": 49.0, "highest_NQR_line_MHz": 10.4}, "Pt": {"Vzz_1e21_V_per_m2": -16.3, "asymmetry": 0.95, "Vzz_axis": "towards a neighbouring Ga"}, "Ga1": {"Vzz_1e21_V_per_m2": 6.02, "asymmetry": 0.83, "isotope": "69Ga", "quadrupole_coupling_size_MHz": 24.9, "highest_NQR_line_MHz": 13.8}, "Ga2": {"Vzz_1e21_V_per_m2": 3.91, "asymmetry": 0.55, "isotope": "69Ga", "quadrupole_coupling_size_MHz": 16.2, "highest_NQR_line_MHz": 8.48}}}, "structure": {"cell": {"a": 11.17, "b": 4.314, "c": 9.165, "beta": 110.35}, "sites": [["La", "2a", 0, 0, 0], ["La", "4i", 0.3893, 0, 0.3114], ["Pt", "4i", 0.3357, 0, 0.699], ["Ga", "4i", 0.1399, 0, 0.431], ["Ga", "4i", 0.2726, 0, 0.9383]], "relaxed_in": "r²SCAN", "starting_structure": "a calculated one from the Alexandria database"}, "ground_state": {"method": "r²SCAN", "program": "dft", "energy_above_hull_meV_per_atom": 73, "magnetic_order": "none"}, "notes_on_the_results": {"notes": ["By Löwdin's projections in the DFT code, Pt's d orbitals hold 8.97 electrons, and dxy + dx²−y² − (dxz + dyz)/2 − dz² is +0.05, with z along the axis of Vzz. These counts move charge from anions to cations, so they compare only between sites with like neighbours, and to about 0.03 electron. A positive imbalance makes Vzz more positive, but uneven p orbitals, which aren't counted, often outweigh it.", "The gradient at Pt is what is left of large parts that cancel.", "At La1, La2, Ga1 and Ga2, a coarser mesh of k-points may change the gradient by up to a quarter, or by 0.04 × 10²¹ V/m² where it is small.", "Where the asymmetry is near 1, Vzz's sign and axis say little.", "The remaining notes are on the crystal's structure and ground state.", "Another structure of this formula, one from Alexandria in space group C2/m too but with its atoms arranged differently, lies 62 meV per atom below the crystal."]}, "run_times": {"this_property": ["r²SCAN single point with electric field gradients (9 atoms, 2,160 k-points): 48 s on 16 vCPUs (Intel Xeon).", "r²SCAN single point with electric field gradients on a coarser k-mesh as a check (9 atoms, 972 k-points): 84 s on 4 vCPUs (Intel Xeon).", "r²SCAN single point (9 atoms, 480 k-points): 18 s on 16 vCPUs (Intel Xeon).", "Together these used 23 vCPU-minutes."]}}